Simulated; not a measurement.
{"title": "GeCl₂(g) → GeCl₂*, at two bonded surface atoms (bare Si and bare Si) on otherwise H-covered Si(110)", "sort": "addition to dangling bonds", "process": "epitaxy on Si from the vapour, or its doping, pretreatment or contamination", "equation": "GeCl₂(g) → GeCl₂*", "surface": "H-covered Si(110): unreconstructed. Each dangling bond bears H, except at the reacting site. The site is two bonded surface atoms (Si and Si), which are bare. What it costs to uncover a site isn't counted. In the equation, * marks a group on the surface.", "molecules": ["dichlorogermylene"], "series": [{"series": "addition to dangling bonds, as the reaction changes (crystal: Si; face: (110); cover of the other sites: H; at two bonded surface atoms (bare Si and bare Si))", "what_changes": "the reaction", "here": "GeCl₂(g) → GeCl₂*"}, {"series": "addition to dangling bonds, as the face changes (reaction: GeCl₂(g) → GeCl₂*; crystal: Si; cover of the other sites: H)", "what_changes": "the face", "here": "(110), at two bonded surface atoms (bare Si and bare Si)"}, {"series": "addition to dangling bonds, as the crystal changes (reaction: GeCl₂(g) → GeCl₂*; face: (110); cover of the other sites: H; site: two bonded surface atoms)", "what_changes": "the crystal", "here": "Si, at two bonded surface atoms (bare Si and bare Si)"}, {"series": "addition to dangling bonds, as the site's atoms change (reaction: GeCl₂(g) → GeCl₂*; crystal: Si; face: (110); cover of the other sites: H; site: two bonded surface atoms)", "what_changes": "the site's atoms", "here": "at two bonded surface atoms (bare Si and bare Si)"}], "method": {"slab": "The slab has 5 atomic layers, and was built at the bulk's r²SCAN+rVV10 lattice constants. Its lowest layer is held, as is the underside's ending of H. The top's reconstruction and cover were chosen, and weren't tested against others. For this record DFT relaxed all but the 24 held atoms of the slab's 82 (Si₆₀H₂₂), in a periodic cell of 11.53 by 10.87 Å at 90° (1.25 nm²) that is 27.5 Å high.", "dft": "Plane-wave PAW DFT in our DFT code, with a cutoff of 510 eV (around which the plane waves fade out), a 2×2 mesh of k-points shifted from Γ by 0.5 and 0.5 of a step, Gaussian smearing of 0.02 eV and a dipole correction. Each gas is one molecule in a box, at the same cutoff. Structures were converged on r²SCAN+rVV10's own forces, to 0.03 eV/Å unless a doubt says otherwise, by our optimiser, in which a learned potential only chooses the next point. Each energy is then a single point with a search for lower electronic states, magnetic ones included. The values in HSE06-D3(BJ), rev-vdW-DF2 and RPBE are such single points on r²SCAN+rVV10's structures, and not those methods' own minima or saddles. RPBE has no dispersion term, so can put a state that dispersion binds, as it does a large adsorbed molecule, far too high.", "search": "Paths were searched with the potential PET-MAD (PET-MAD-S 1.6, learned from r²SCAN without spin), with D3(BJ) added. From 1 choice of reacting atoms it relaxed 80 poses with the bonds half made, tried to climb from 3 of them to saddles, and drove the bonds from 26 other starts, and found 9 paths, repeats included. 2 of the lowest paths were then tried in DFT. The record gives one that runs downhill from the gas if there is one, and otherwise the lowest, preferring those without side reactions. Each saddle has a negative curvature in DFT, and was followed down on both sides. A lower path, or another reaction altogether, may exist. Any barrier between the gas and the path's start wasn't searched for in DFT.", "clusters": "A value “on a cluster” is the slab's in HSE06-D3(BJ), plus the named method's less HSE06-D3(BJ)'s on H12Cl2GeSi6, which is cut from each structure around the reacting atoms, with H on its 10 cut bonds. A gas is its own cluster. Those runs are our DFT code's, all-electron and scalar-relativistic, with the functionals in x2c-TZVPPall with added diffuse functions, and with no counterpoise correction. CCSD(T) is on restricted Hartree–Fock orbitals, with a frozen core and frozen natural orbitals, in x2c-TZVPPall, and MP2 adds the step to x2c-QZVPPall with diffuse functions, without extrapolating. Whatever the cluster leaves out, such as most of a molecule's binding by dispersion, stays the hybrid's. As a test of the cut, the change from r²SCAN+rVV10 to HSE06-D3(BJ) in the barrier differs by 0.03 eV between cluster and slab, or 22% of that value.", "zero_point_terms": "They are harmonic, from the vibrations of 11 atoms at and around the reacting bonds, with all the others held. Each is for r²SCAN+rVV10's own states, and needn't suit a method whose value is between others.", "warnings": "The optimiser's points go through the program's interface for dynamics, which can warn of a trajectory's energy whenever the search jumps to an unrelated structure. A real change of electronic state at a given structure shows against its single point, and is then listed as a doubt."}, "known_errors": ["This sort of step missed our check against measurements. Against the measured activation energy of acetylene's sticking on Si(001), with zero-point terms added and the lowest of our mechanisms, r²SCAN+rVV10 was 0.50 eV too low (311% of its size). On the same structures the error was 0.48 eV (302%) in HSE06-D3(BJ), 0.41 eV (255%) in rev-vdW-DF2, 0.01 eV (6%) in RPBE. An apparent activation energy of sticking is only a rough measure of the saddle's energy from the gas.", "In 94 random steps of this kind, a second search with two to four times the tries found a path more than 0.1 eV lower, or one with no barrier, in 6, where barriers averaged 1.0 eV. Six slower ones hadn't ended, and neither search can find a mechanism that wasn't among its routes.", "On our structures, mostly of non-metals, VASP's single points repeated 133 of r²SCAN+rVV10's barriers to 0.008 eV on average (1% of their mean size), and 159 reaction energies to 0.012 eV (1%). A finer k-mesh moved such values by under 0.01 eV on average (under 1%), and by 0.17 eV at most.", "Energies are electronic ones, extrapolated to no smearing, with no zero-point, thermal or entropy terms and no spin–orbit coupling. They hold for this slab and coverage, and the slab's size wasn't varied for this case."], "doubts": ["Some of these results are doubtful; see the notes after them."], "reacting_bonds": {"site_and_mechanism": "the Ge atom bridges the two sites", "bonds_to_form": ["Ge83–Si5", "Ge83–Si2"]}, "outcome": "One saddle was found on the path.", "values": [{"quantity": "barrier", "definition": "The energy of the saddle less that of the path's start.", "eV": {"r²SCAN+rVV10": 0.12, "CCSD(T) on a cluster": 0.12, "HSE06-D3(BJ)": 0.12, "rev-vdW-DF2": 0.14, "RPBE": 0.17, "ωB97M-V on a cluster": 0.08}, "agreement": "The slab's 3 methods with dispersion span 0.02 eV, or 17% of r²SCAN+rVV10's value.", "zero_point_term_to_add_eV": {"r²SCAN+rVV10": 0.0}}, {"quantity": "saddle's energy from the gas", "definition": "The energy of the saddle less that of the reactants apart. It's negative where the saddle lies below the gas's level.", "eV": {"r²SCAN+rVV10": -0.87, "CCSD(T) on a cluster": -0.72, "HSE06-D3(BJ)": -0.94, "rev-vdW-DF2": -0.74, "RPBE": -0.19, "ωB97M-V on a cluster": -0.7}, "agreement": "The slab's 3 methods with dispersion agree on the sign, and span 0.20 eV, or 23% of r²SCAN+rVV10's value. RPBE, without dispersion, has the same sign as r²SCAN+rVV10.", "zero_point_term_to_add_eV": {"r²SCAN+rVV10": 0.02}}, {"quantity": "reverse barrier", "definition": "The energy of the saddle less that of the path's end.", "eV": {"r²SCAN+rVV10": 0.67, "CCSD(T) on a cluster": 0.69, "HSE06-D3(BJ)": 0.63, "rev-vdW-DF2": 0.39, "RPBE": 0.41, "ωB97M-V on a cluster": 0.56}, "agreement": "The slab's 3 methods with dispersion span 0.28 eV, or 42% of r²SCAN+rVV10's value.", "zero_point_term_to_add_eV": {"r²SCAN+rVV10": -0.04}}, {"quantity": "adsorption energy, with a bond of the step's already formed", "definition": "The energy of the path's start less that of the reactants apart. In that state Si2–Ge83 formed already, so the step has begun. Only places near the reacting sites were searched.", "eV": {"r²SCAN+rVV10": -0.99, "CCSD(T) on a cluster": -0.84, "HSE06-D3(BJ)": -1.06, "rev-vdW-DF2": -0.88, "RPBE": -0.36, "ωB97M-V on a cluster": -0.78}, "agreement": "The slab's 3 methods with dispersion agree on the sign, and span 0.18 eV, or 18% of r²SCAN+rVV10's value. RPBE, without dispersion, has the same sign as r²SCAN+rVV10.", "zero_point_term_to_add_eV": {"r²SCAN+rVV10": 0.02}}, {"quantity": "reaction energy", "definition": "The energy of the path's end less that of the reactants apart. It's negative where the step releases energy. The product is the minimum in which this path ends, and may not be the lowest.", "eV": {"r²SCAN+rVV10": -1.55, "CCSD(T) on a cluster": -1.41, "HSE06-D3(BJ)": -1.57, "rev-vdW-DF2": -1.13, "RPBE": -0.6, "ωB97M-V on a cluster": -1.26}, "agreement": "The slab's 3 methods with dispersion agree on the sign, and span 0.44 eV, or 28% of r²SCAN+rVV10's value. RPBE, without dispersion, has the same sign as r²SCAN+rVV10.", "zero_point_term_to_add_eV": {"r²SCAN+rVV10": 0.06}}], "rate_constants": {"about": "log₁₀ of rates in s⁻¹ over one saddle at one site, by harmonic transition-state theory. Each takes its method's energies, and r²SCAN+rVV10's quantum vibrations of the atoms that the zero-point terms cover, with those under 50 cm⁻¹ raised to that. The spread is that of the methods with dispersion. It isn't the whole error, since tunnelling, other paths, anharmonic motion and the other atoms' entropy are left out. None is given where a barrier is too low for the theory, or from a molecule that the method binds by under 3kT. They haven't been checked against measurements, and aren't rates of growth or etching.", "tables": [{"of": "From the gas over the saddle. It's for a free site and an ideal gas at 1 Torr, and holds while adsorbed molecules mostly desorb again. None is given where they would mostly fill the site.", "rates": [{"celsius": 800, "log10_per_second": {"r²SCAN+rVV10": null, "CCSD(T) on a cluster": 4.3, "HSE06-D3(BJ)": null, "rev-vdW-DF2": 4.4, "RPBE": 1.8, "ωB97M-V on a cluster": 4.2}}, {"celsius": 1000, "log10_per_second": {"r²SCAN+rVV10": null, "CCSD(T) on a cluster": 3.9, "HSE06-D3(BJ)": null, "rev-vdW-DF2": 4.0, "RPBE": 1.8, "ωB97M-V on a cluster": 3.9}}]}, {"of": "From the path's start over the saddle. The molecule can desorb instead, so this doesn't rank gases by how readily they react.", "rates": [{"celsius": 400, "log10_per_second": {"r²SCAN+rVV10": 11.5, "CCSD(T) on a cluster": 11.5, "HSE06-D3(BJ)": 11.5, "rev-vdW-DF2": 11.4, "RPBE": 11.2, "ωB97M-V on a cluster": 11.8}, "spread_in_decades": 0.4}, {"celsius": 600, "log10_per_second": {"r²SCAN+rVV10": 11.7, "CCSD(T) on a cluster": 11.7, "HSE06-D3(BJ)": 11.7, "rev-vdW-DF2": 11.6, "RPBE": 11.5, "ωB97M-V on a cluster": 12.0}, "spread_in_decades": 0.4}, {"celsius": 800, "log10_per_second": {"r²SCAN+rVV10": 11.9, "CCSD(T) on a cluster": 11.8, "HSE06-D3(BJ)": 11.8, "rev-vdW-DF2": 11.8, "RPBE": 11.6, "ωB97M-V on a cluster": 12.1}, "spread_in_decades": 0.3}, {"celsius": 1000, "log10_per_second": {"r²SCAN+rVV10": 12.0, "CCSD(T) on a cluster": 11.9, "HSE06-D3(BJ)": 11.9, "rev-vdW-DF2": 11.9, "RPBE": 11.8, "ωB97M-V on a cluster": 12.1}, "spread_in_decades": 0.2}]}, {"of": "Backwards from the path's end over the saddle.", "rates": [{"celsius": 400, "log10_per_second": {"r²SCAN+rVV10": 8.3, "CCSD(T) on a cluster": 8.2, "HSE06-D3(BJ)": 8.6, "rev-vdW-DF2": 10.5, "RPBE": 10.3, "ωB97M-V on a cluster": 9.2}, "spread_in_decades": 2.3}, {"celsius": 600, "log10_per_second": {"r²SCAN+rVV10": 9.5, "CCSD(T) on a cluster": 9.4, "HSE06-D3(BJ)": 9.7, "rev-vdW-DF2": 11.1, "RPBE": 11.0, "ωB97M-V on a cluster": 10.1}, "spread_in_decades": 1.7}, {"celsius": 800, "log10_per_second": {"r²SCAN+rVV10": 10.2, "CCSD(T) on a cluster": 10.1, "HSE06-D3(BJ)": 10.4, "rev-vdW-DF2": 11.5, "RPBE": 11.4, "ωB97M-V on a cluster": 10.7}, "spread_in_decades": 1.4}, {"celsius": 1000, "log10_per_second": {"r²SCAN+rVV10": 10.7, "CCSD(T) on a cluster": 10.6, "HSE06-D3(BJ)": 10.8, "rev-vdW-DF2": 11.8, "RPBE": 11.7, "ωB97M-V on a cluster": 11.1}, "spread_in_decades": 1.2}]}]}, "notes": ["In the potential, 6 of the 9 paths that were found reached the product with no saddle."], "states": {"about": "All of these are r²SCAN+rVV10's, unless a key names another method. An atom's number is its place in the cell, and a bonded neighbour is any atom within about 1.3 times the sum of the covalent radii, which at a saddle can be a mere contact. Energies count from the surface before the step, with any arriving gas far away. An imaginary wavenumber is from DFT's curvature along a direction that the optimiser's model gave, so its size is a lower limit. Stiff vibrations are the harmonic ones above 1300 cm⁻¹, of the atoms around the reacting bonds alone. Bader's charges are left out where their basins were doubtful, and on a slab with covalent bonds between like atoms, where their signs can mislead. Löwdin's are on another scale, and are too positive by the electrons that their orbitals miss, as their mean shows. A slab's gap and edges are those of the whole thin slab at its k-points, surface states and underside included, so they aren't the material's own. Those points omit Γ, so they can overstate even the slab's gap, and serve only to compare states. Where a molecule has no bound empty level, its LUMO is a state of its box. The dipole is the whole cell's, and is positive where its positive end is on top.", "in_order": [{"state": "the surface before the step", "is": "a minimum", "stiff_vibrations_per_cm": [2136, 2160], "bonded_neighbours_Å": {"Si2": "Si5 2.28, Si4 2.37, Si14 2.41", "Si5": "Si2 2.28, Si17 2.32, Si3 2.34"}, "loewdin_charges_e": {"Si2": -0.14, "Si5": 0.22, "mean of all atoms": 0.04}, "gap_eV": {"r²SCAN+rVV10": 1.0, "HSE06-D3(BJ)": 1.41}, "band_edges_from_the_vacuum_eV": {"r²SCAN+rVV10": {"highest_filled": -5.14, "lowest_empty": -4.15}, "HSE06-D3(BJ)": {"highest_filled": -5.35, "lowest_empty": -3.94}}, "dipole_e_Å": -0.07}, {"state": "the arriving gas", "is": "a molecule of GeCl₂", "bonded_neighbours_Å": {"Ge83": "Cl84 2.18, Cl85 2.18"}, "loewdin_charges_e": {"Ge83": 0.61, "mean of all atoms": 0.05}, "homo_lumo_gap_eV": {"r²SCAN+rVV10": 3.62, "HSE06-D3(BJ)": 4.37}}, {"state": "the path's start", "is": "a minimum", "energy_eV": -0.99, "lengths_Å": {"Ge83–Si5": 3.97, "Ge83–Si2": 2.62}, "stiff_vibrations_per_cm": [2151, 2191], "bonded_neighbours_Å": {"Si2": "Si5 2.29, Si4 2.36, Si14 2.43, Ge83 2.62", "Si5": "Si2 2.29, Si17 2.32, Si3 2.32", "Ge83": "Cl85 2.23, Cl84 2.23, Si2 2.62"}, "loewdin_charges_e": {"Si2": -0.05, "Si5": 0.24, "Ge83": 0.4, "mean of all atoms": 0.04}, "gap_eV": {"r²SCAN+rVV10": 0.79, "HSE06-D3(BJ)": 1.16}, "dipole_e_Å": -0.7}, {"state": "the saddle", "is": "a saddle", "energy_eV": -0.87, "lengths_Å": {"Ge83–Si5": 3.31, "Ge83–Si2": 2.56}, "imaginary_wavenumber_per_cm": 71, "stiff_vibrations_per_cm": [2166, 2178], "bonded_neighbours_Å": {"Si2": "Si5 2.30, Si4 2.36, Si14 2.38, Ge83 2.56", "Si5": "Si2 2.30, Si17 2.31, Si3 2.32", "Ge83": "Cl84 2.22, Cl85 2.24, Si2 2.56"}, "loewdin_charges_e": {"Si2": -0.06, "Si5": 0.28, "Ge83": 0.36, "mean of all atoms": 0.04}, "gap_eV": {"r²SCAN+rVV10": 0.64, "HSE06-D3(BJ)": 1.04}, "dipole_e_Å": -0.79}, {"state": "the path's end", "is": "a minimum", "energy_eV": -1.55, "lengths_Å": {"Ge83–Si5": 2.42, "Ge83–Si2": 2.42}, "stiff_vibrations_per_cm": [2190, 2190], "bonded_neighbours_Å": {"Si2": "Si14 2.34, Si4 2.34, Si5 2.35, Ge83 2.42", "Si5": "Si17 2.34, Si2 2.35, Si3 2.35, Ge83 2.42", "Ge83": "Cl85 2.16, Cl84 2.16, Si2 2.42, Si5 2.42"}, "loewdin_charges_e": {"Si2": 0.0, "Si5": 0.0, "Ge83": 0.56, "mean of all atoms": 0.04}, "gap_eV": {"r²SCAN+rVV10": 1.77, "HSE06-D3(BJ)": 2.23}, "dipole_e_Å": -0.4}]}, "structures": {"about": "Positions in Å of the reacting groups and the atoms that hold them, with the vacuum along +z. The slab is periodic in its plane, so two bonded atoms may be printed a cell apart. The minima and saddles are r²SCAN+rVV10's.", "the path's start": "Si2 3.76 1.26 15.14; Si3 7.68 1.32 14.84; Si4 1.92 2.72 14.87; Si5 5.64 2.38 14.47; Si14 3.88 0.02 13.05; Si17 5.75 4.12 12.95; Ge83 3.79 1.15 17.76; Cl84 5.79 0.23 18.15; Cl85 2.47 -0.57 18.25", "the saddle": "Si2 3.81 1.21 15.02; Si3 7.71 1.37 14.90; Si4 1.98 2.69 14.88; Si5 5.69 2.45 14.51; Si14 3.83 -0.02 12.99; Si17 5.78 4.14 12.94; Ge83 4.49 1.58 17.47; Cl84 5.47 -0.28 18.19; Cl85 2.43 1.31 18.30", "the path's end": "Si2 3.83 1.39 14.80; Si3 7.70 1.34 14.83; Si4 1.91 2.74 14.83; Si5 5.78 2.69 14.81; Si14 3.81 -0.09 12.99; Si17 5.80 4.16 12.99; Ge83 4.80 2.03 16.92; Cl84 5.95 0.76 18.25; Cl85 3.65 3.28 18.26"}, "notes_on_the_results": {"doubts": ["Another proposed path, which might be lower, came to nothing in DFT. It reacted in another way first.", "One of the potential's lowest adsorbed complexes reacted as DFT relaxed it, by this step or another, so there may be a way with no barrier, or a deeper well before the saddle."]}, "run_times": ["relaxations with the learned potential PET-MAD and D3(BJ) (82 atoms): 29 s on 8 vCPUs (AMD EPYC).", "search for the step's paths with the learned potential PET-MAD and D3(BJ) (85 atoms): 572 s on 16 vCPUs (AMD EPYC).", "r²SCAN+rVV10 relaxation in our DFT code, with the learned potential PET-MAD choosing the steps, 4 runs (82 to 85 atoms): 39 to 177 s each on 16 vCPUs (AMD EPYC, AMD EPYC 9755).", "r²SCAN+rVV10 single point in our DFT code, with a search for lower electronic states, 7 runs (82 to 85 atoms): 74 to 232 s each on 16 vCPUs (AMD EPYC, AMD EPYC 9755, Intel Xeon).", "r²SCAN+rVV10 relaxation of a molecule in our DFT code, with the learned potential PET-MAD choosing the steps (3 atoms): 22 s on 8 vCPUs (Intel Xeon).", "r²SCAN+rVV10 single point of a molecule in our DFT code, with a search for lower electronic states (3 atoms): 21 s on 8 vCPUs (AMD EPYC).", "r²SCAN+rVV10 search for saddles and their ends in our DFT code, with the learned potential PET-MAD choosing the steps (85 atoms): 1,777 s on 16 vCPUs (Intel Xeon).", "rev-vdW-DF2 single point of a molecule in our DFT code, with a search for lower electronic states (3 atoms): 19 s on 8 vCPUs (AMD EPYC).", "RPBE single point of a molecule in our DFT code, with a search for lower electronic states (3 atoms): 12 s on 8 vCPUs (AMD EPYC).", "HSE06-D3(BJ) single point of a molecule in our DFT code, with a search for lower electronic states (3 atoms): 21 s on 8 vCPUs (AMD EPYC).", "rev-vdW-DF2 single point in our DFT code, with a search for lower electronic states (82 atoms): 45 s on 16 vCPUs (AMD EPYC).", "RPBE single point in our DFT code, with a search for lower electronic states (82 atoms): 38 s on 16 vCPUs (AMD EPYC).", "HSE06-D3(BJ) single point in our DFT code, with a search for lower electronic states (82 atoms): 13 s on one H200.", "rev-vdW-DF2 single points on 3 structures in our DFT code, with a search for lower electronic states (85 atoms): 911 s on 16 vCPUs (Intel Xeon).", "RPBE single points on 3 structures in our DFT code, with a search for lower electronic states (85 atoms): 180 s on 16 vCPUs (AMD EPYC).", "HSE06-D3(BJ) single points on 3 structures in our DFT code, with a search for lower electronic states (85 atoms): 848 s on 16 vCPUs (AMD EPYC).", "r²SCAN+rVV10 force constants by finite differences in our DFT code, 4 runs (82 to 85 atoms): 237 to 1,129 s each on 16 vCPUs (AMD EPYC, Intel Xeon, Intel Xeon 6975P-C).", "r²SCAN+rVV10 force constants by finite differences in our DFT code (3 atoms): 50 s on 8 vCPUs (AMD EPYC).", "single points of a molecule or a capped cluster in HSE06-D3(BJ), ωB97M-V, r²SCAN+rVV10, in a triple-zeta basis, in our DFT code, 5 runs (3 to 21 atoms): 7 to 101 s each on 8 vCPUs (AMD EPYC, Intel Xeon).", "CCSD(T) of a molecule or a capped cluster in a triple-zeta basis, with MP2 in a quadruple-zeta one, in our DFT code (18 atoms): 57 s on 16 vCPUs (AMD EPYC).", "CCSD(T) of a molecule or a capped cluster in a triple-zeta basis, with MP2 in a quadruple-zeta one, in our DFT code (3 atoms): 14 s on 8 vCPUs (AMD EPYC 9755).", "CCSD(T) of a molecule or a capped cluster in a triple-zeta basis, with MP2 in a quadruple-zeta one, in our DFT code, 3 runs (21 atoms): 99 to 152 s each on 32 vCPUs (AMD EPYC 9755)."]}